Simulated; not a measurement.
{"formula": "Y3SnC", "space_group": "Pm-3m", "property": "plasma frequency and Fermi velocity", "method": {"name": "r²SCAN", "program": "The DFT code and BoltzTraP2 26.3.1", "known_error": "In our tests on 28 metals, its plasma frequencies missed the measured ones by 13% in the median and were mostly too high, most of all in the magnets Fe and FeSn, at 1.7 and 2.6 times the measured."}, "notes": ["BoltzTraP2 interpolated the bands from 85 irreducible k-points. The sums over the Fermi surface are at 300 K, without spin–orbit coupling. The plasma frequency is Drude's, unscreened. All electrons are taken to have one mean free path λ, which isn't calculated. Correlations that make electrons heavier are left out."], "structure": {"cell": {"a": 4.887}, "sites": [["Y", "3c", 0, 0.5, 0.5], ["Sn", "1a", 0, 0, 0], ["C", "1b", 0.5, 0.5, 0.5]], "relaxed_in": "r²SCAN", "starting_structure": "a calculated one from the Materials Project"}, "values": {"plasma_frequency_eV": 3.15, "rms_fermi_velocity_1e5_m_per_s": 4.49, "resistivity_times_mean_free_path_1e-16_ohm_m2": 22.6}, "ground_state": {"method": "r²SCAN", "program": "dft", "energy_above_hull_meV_per_atom": 0, "magnetic_order": "none"}, "run_times": {"this_property": ["r²SCAN single point with band energies, 3 runs (5 atoms, 500 k-points): from 6 s (bands at 40 k-points) to 11 s (bands at 320 k-points) on 4 vCPUs, summing to 23 s.", "BoltzTraP2, band interpolation and Boltzmann transport, 2 runs (5 atoms, 5 bands): 3 s (40 irreducible k-points) and 3 s (85 irreducible k-points) on 4 vCPUs (Intel Xeon).", "Together these used 1.9 vCPU-minutes."]}}